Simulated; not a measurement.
{"formula": "ZrTi3", "space_group": "Pmmn", "property": "optical response and colour of a metal", "method": {"name": "r²SCAN", "program": "dft", "known_error": "In our tests on 21 metals, its reflectance near 633 nm missed the measured one by 4 percentage points in the median, but by 19 to 28 in copper, TiN and AuAl₂, and in an earlier test by 38 in VN."}, "notes": ["The spectrum is that of independent particles, without local fields or spin–orbit coupling. The free electrons' damping isn't calculated, but taken as 0.1 eV. The transitions between bands are smeared by 0.1 eV, and their lifetimes, which would smooth peaks and dips, are left out.", "A reflectance is a flat surface's at normal incidence, and the colour is that of its mirror reflection in daylight. They and ε are means over polarisations. The film is free-standing and has that mean ε, and the sunlight is AM1.5G. The sphere is far smaller than the wavelength, and a value for a range is a mean over photon energy.", "The lowest plasmon is taken as the first energy at which ε₁ rises through zero with an ε₂ under 2, or under 5 if that zero is sharp. The strongest peak of energy loss can lie far higher. Over 8 eV ε₁ often grazes zero, so the plasmon can be many eV wide, and another zero could have counted. Its energy hasn't been tested against measurement."], "values": {"unscreened_plasma_energy_of_free_electrons_eV": 3.31, "polarisation_of_plasmon_and_onset": "none, as they are those of the mean ε", "lowest_plasmon_eV": 9.33, "interband_onset_eV": null, "reflectance_percent": {"450 nm": 59, "550 nm": 60, "633 nm": 61, "650 nm": 61}, "permittivity_at_633_nm": {"ε1": -0.32, "ε2": 30}, "interband_ε2": {"0.5 eV": 49, "0.75 eV": 55, "1 eV": 50, "1.25 eV": 43, "1.5 eV": 32, "2 eV": 30, "3 eV": 15, "5 eV": 8.1}, "plasmonic_quality_−ε1/ε2_at_633_nm": 0.01, "colour_CIELAB": {"L*": 82, "a*": 0, "b*": 1, "C*": 1}, "sunlight_absorbed_by_an_opaque_piece_percent": 38, "daylight_through_a_10_nm_film_percent": 16, "width_of_hyperbolic_range_eV": 0.0, "absorption_of_a_small_sphere_in_water_um2_per_um3": {"400 to 700 nm": 12, "700 to 1350 nm": 3.7}, "mean_interband_ε2_from_800_to_2500_nm": 47}, "structure": {"origin_choice": 2, "cell": {"a": 4.757, "b": 6.034, "c": 5.255}, "sites": [["Zr", "2a", 0.25, 0.25, 0.1554], ["Ti", "2b", 0.25, 0.75, 0.1892], ["Ti", "4e", 0.25, 0.004, 0.659]], "relaxed_in": "r²SCAN", "starting_structure": "a calculated one from the Open Quantum Materials Database"}, "ground_state": {"method": "r²SCAN", "program": "dft", "energy_above_hull_meV_per_atom": 46, "magnetic_order": "none"}, "notes_on_the_results": {"notes": ["The mean ε₁ first rises through zero at 0.46 eV, but with an ε₂ of 58 that is too damped to count as a plasmon. The lowest zero that is sharp, or has little loss, is the plasmon at 9.33 eV.", "Up to 8 eV, the mean ε₂ of the transitions between bands has a local peak of 4.1 at 7.3 eV. It is already over 1 at 0.3 eV, the lowest energy that is looked at, so no onset is given. A clear window, in which it stays under 1 just above the plasmon, is looked for only where the plasmon lies under 5 eV.", "At 633 nm, by axis, ε is −9.1 + 24i along a, 5.1 + 31i along b and 3.0 + 36i along c. Depending on the polarisation, it reflects 64% along a, 58% along b and 61% along c, a contrast of 6 points.", "The absorption of a small sphere of it in water has no strong, clear peak between 0.5 and 5 eV, but rises to 57 μm² per μm³ by 5 eV. The sphere's plasmon needs ε₁ near −3.5 and a small ε₂.", "From 1.00 eV to 2.18 eV, ε₁ is negative for one polarisation and positive for another, and that is the widest of several such stretches. But to count as hyperbolic it has to be larger in size than ε₂ in both, and no such range is 0.05 eV wide. Within that stretch it comes nearest at 1.17 eV, where ε is −16 + 63i along a, 8.7 + 41i along b and 10 + 40i along c."]}, "run_times": {"this_property": ["r²SCAN single point with independent-particle optics (8 atoms, 420 k-points, 85 empty bands, k·p interpolation between the k-points): 18 min on 4 vCPUs (AMD EPYC)."]}}